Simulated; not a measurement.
{"series": "Ions by the loss of NMe2 from MMe3(NMe2), in the gas", "what_changes": "the central atom, M", "about": "These values are gathered from the members' own records, and the series may have further members that aren't given here. A pair of members is compared in the methods that have both. The methods disagree on it if two put it in opposite orders, each by more than any stated margin, and it's otherwise too close to tell if one is within that margin. Signs are counted likewise. A percentage is null where the mean size is within the margin. Agreement between methods doesn't show that they're right.", "quantities": [{"quantity": "the threshold at 0 K of dissociative attachment, with the electron on what is lost, in eV", "methods_and_checks": ["A threshold is the least energy that an electron has to bring for the parts at rest, with no barrier or resonance calculated, and a negative one means that the step gives out energy. Single points in PySCF, in a triple-zeta basis with diffuse functions (quadruple zeta for CCSD(T)), on ωB97X-D3(BJ) structures, with a shared spin–orbit shift and, unless the value is vertical, zero-point energy. A member may never have been made. Each ion has the lowest form that any start reached. Other isomers weren't searched for, and may lie lower. Thresholds of attachment aren't checked against measurements."], "members": [{"member": "e⁻ + SiMe3(NMe2) → SiMe3 + NMe2⁻", "ωB97M-V": 3.67, "PBE0-D3(BJ)": 3.43, "r²SCAN-D4": 3.3, "B2GP-PLYP-D3(BJ)": 3.58, "CCSD(T)": 3.61}, {"member": "e⁻ + GeMe3(NMe2) → GeMe3 + NMe2⁻", "ωB97M-V": 2.76, "PBE0-D3(BJ)": 2.68, "r²SCAN-D4": 2.54, "B2GP-PLYP-D3(BJ)": 2.82, "CCSD(T)": 2.86}, {"member": "e⁻ + SnMe3(NMe2) → SnMe3 + NMe2⁻", "ωB97M-V": 2.24, "PBE0-D3(BJ)": 2.17, "r²SCAN-D4": 2.02, "B2GP-PLYP-D3(BJ)": 2.29, "CCSD(T)": 2.32}], "agreement": {"margin": 0.05, "all methods": {"on_each_member's_sign": {"agree": 3, "disagree": 0}, "on_each_pair's_order": {"agree": 3, "disagree": 0}}, "PBE0-D3(BJ) against ωB97M-V": {"on_each_member's_sign": {"agree": 3, "disagree": 0}, "on_each_pair's_order": {"agree": 3, "disagree": 0}, "mean_difference": -0.13, "mean_absolute_difference_as_percent_of_the_mean_size": 4.5, "mean_absolute_difference_in_changes_between_members_as_percent_of_their_mean_size": 11.9}, "r²SCAN-D4 against ωB97M-V": {"on_each_member's_sign": {"agree": 3, "disagree": 0}, "on_each_pair's_order": {"agree": 3, "disagree": 0}, "mean_difference": -0.27, "mean_absolute_difference_as_percent_of_the_mean_size": 9.3, "mean_absolute_difference_in_changes_between_members_as_percent_of_their_mean_size": 10.5}, "B2GP-PLYP-D3(BJ) against ωB97M-V": {"on_each_member's_sign": {"agree": 3, "disagree": 0}, "on_each_pair's_order": {"agree": 3, "disagree": 0}, "mean_difference": 0.00667, "mean_absolute_difference_as_percent_of_the_mean_size": 2.3, "mean_absolute_difference_in_changes_between_members_as_percent_of_their_mean_size": 10.5}, "CCSD(T) against ωB97M-V": {"on_each_member's_sign": {"agree": 3, "disagree": 0}, "on_each_pair's_order": {"agree": 3, "disagree": 0}, "mean_difference": 0.04, "mean_absolute_difference_as_percent_of_the_mean_size": 2.8, "mean_absolute_difference_in_changes_between_members_as_percent_of_their_mean_size": 11.2}}}, {"quantity": "the threshold at 0 K of dissociative ionisation, in eV", "methods_and_checks": ["A threshold is the least energy that an electron has to bring for the parts at rest, with no barrier or resonance calculated, and a negative one means that the step gives out energy. Single points in PySCF, in a triple-zeta basis with diffuse functions (quadruple zeta for CCSD(T)), on ωB97X-D3(BJ) structures, with a shared spin–orbit shift and, unless the value is vertical, zero-point energy. A member may never have been made. Each ion has the lowest form that any start reached. Other isomers weren't searched for, and may lie lower. The check that follows covers only the members that are marked as within it. On 16 measured thresholds of dissociative ionisation (of halomethanes, three hydrides and three carbonyls), ωB97M-V is off by a mean of 0.25 eV (2.1%), which passes the limit of 3% that was set beforehand, as do its trends."], "members": [{"member": "e⁻ + SiMe3(NMe2) → SiMe3⁺ + NMe2 + 2 e⁻", "ωB97M-V": 10.18, "PBE0-D3(BJ)": 10.07, "r²SCAN-D4": 9.99, "B2GP-PLYP-D3(BJ)": 10.21, "CCSD(T)": 10.38}, {"member": "e⁻ + GeMe3(NMe2) → GeMe3⁺ + NMe2 + 2 e⁻", "ωB97M-V": 9.47, "PBE0-D3(BJ)": 9.34, "r²SCAN-D4": 9.3, "B2GP-PLYP-D3(BJ)": 9.54, "CCSD(T)": 9.69}, {"member": "e⁻ + SnMe3(NMe2) → SnMe3⁺ + NMe2 + 2 e⁻", "ωB97M-V": 9.01, "PBE0-D3(BJ)": 8.86, "r²SCAN-D4": 8.82, "B2GP-PLYP-D3(BJ)": 9.04, "CCSD(T)": 9.19}], "agreement": {"margin": 0.05, "all methods": {"on_each_member's_sign": {"agree": 3, "disagree": 0}, "on_each_pair's_order": {"agree": 3, "disagree": 0}}, "PBE0-D3(BJ) against ωB97M-V": {"on_each_member's_sign": {"agree": 3, "disagree": 0}, "on_each_pair's_order": {"agree": 3, "disagree": 0}, "mean_difference": -0.13, "mean_absolute_difference_as_percent_of_the_mean_size": 1.4, "mean_absolute_difference_in_changes_between_members_as_percent_of_their_mean_size": 3.4}, "r²SCAN-D4 against ωB97M-V": {"on_each_member's_sign": {"agree": 3, "disagree": 0}, "on_each_pair's_order": {"agree": 3, "disagree": 0}, "mean_difference": -0.183, "mean_absolute_difference_as_percent_of_the_mean_size": 1.9, "mean_absolute_difference_in_changes_between_members_as_percent_of_their_mean_size": 1.7}, "B2GP-PLYP-D3(BJ) against ωB97M-V": {"on_each_member's_sign": {"agree": 3, "disagree": 0}, "on_each_pair's_order": {"agree": 3, "disagree": 0}, "mean_difference": 0.0433, "mean_absolute_difference_as_percent_of_the_mean_size": 0.5, "mean_absolute_difference_in_changes_between_members_as_percent_of_their_mean_size": 3.4}, "CCSD(T) against ωB97M-V": {"on_each_member's_sign": {"agree": 3, "disagree": 0}, "on_each_pair's_order": {"agree": 3, "disagree": 0}, "mean_difference": 0.2, "mean_absolute_difference_as_percent_of_the_mean_size": 2.1, "mean_absolute_difference_in_changes_between_members_as_percent_of_their_mean_size": 3.4}}}, {"quantity": "the threshold at 0 K of dissociative attachment, with the electron on what remains, in eV", "methods_and_checks": ["A threshold is the least energy that an electron has to bring for the parts at rest, with no barrier or resonance calculated, and a negative one means that the step gives out energy. Single points in PySCF, in a triple-zeta basis with diffuse functions (quadruple zeta for CCSD(T)), on ωB97X-D3(BJ) structures, with a shared spin–orbit shift and, unless the value is vertical, zero-point energy. A member may never have been made. Each ion has the lowest form that any start reached. Other isomers weren't searched for, and may lie lower. Thresholds of attachment aren't checked against measurements."], "members": [{"member": "e⁻ + SiMe3(NMe2) → SiMe3⁻ + NMe2", "ωB97M-V": 3.21, "PBE0-D3(BJ)": 3.12, "r²SCAN-D4": 3.01, "B2GP-PLYP-D3(BJ)": 3.27, "CCSD(T)": 3.21}, {"member": "e⁻ + GeMe3(NMe2) → GeMe3⁻ + NMe2", "ωB97M-V": 2.01, "PBE0-D3(BJ)": 1.98, "r²SCAN-D4": 1.81, "B2GP-PLYP-D3(BJ)": 2.12, "CCSD(T)": 2.11}, {"member": "e⁻ + SnMe3(NMe2) → SnMe3⁻ + NMe2", "ωB97M-V": 1.15, "PBE0-D3(BJ)": 1.09, "r²SCAN-D4": 0.91, "B2GP-PLYP-D3(BJ)": 1.18, "CCSD(T)": 1.2}], "agreement": {"margin": 0.05, "all methods": {"on_each_member's_sign": {"agree": 3, "disagree": 0}, "on_each_pair's_order": {"agree": 3, "disagree": 0}}, "PBE0-D3(BJ) against ωB97M-V": {"on_each_member's_sign": {"agree": 3, "disagree": 0}, "on_each_pair's_order": {"agree": 3, "disagree": 0}, "mean_difference": -0.06, "mean_absolute_difference_as_percent_of_the_mean_size": 2.8, "mean_absolute_difference_in_changes_between_members_as_percent_of_their_mean_size": 2.9}, "r²SCAN-D4 against ωB97M-V": {"on_each_member's_sign": {"agree": 3, "disagree": 0}, "on_each_pair's_order": {"agree": 3, "disagree": 0}, "mean_difference": -0.213, "mean_absolute_difference_as_percent_of_the_mean_size": 10.0, "mean_absolute_difference_in_changes_between_members_as_percent_of_their_mean_size": 1.9}, "B2GP-PLYP-D3(BJ) against ωB97M-V": {"on_each_member's_sign": {"agree": 3, "disagree": 0}, "on_each_pair's_order": {"agree": 3, "disagree": 0}, "mean_difference": 0.0667, "mean_absolute_difference_as_percent_of_the_mean_size": 3.1, "mean_absolute_difference_in_changes_between_members_as_percent_of_their_mean_size": 3.9}, "CCSD(T) against ωB97M-V": {"on_each_member's_sign": {"agree": 3, "disagree": 0}, "on_each_pair's_order": {"agree": 3, "disagree": 0}, "mean_difference": 0.05, "mean_absolute_difference_as_percent_of_the_mean_size": 2.4, "mean_absolute_difference_in_changes_between_members_as_percent_of_their_mean_size": 4.9}}}]}